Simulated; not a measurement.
{"formula": "Ti2AlO", "space_group": "P6_3/mmc", "property": "dilute substitutional solute", "of": {"solute": "Sn"}, "method": {"name": "r²SCAN supercell, relaxed in a fixed cell and corrected for its strain", "program": "dft", "known_error": "In pure non-magnetic metals, plain r²SCAN missed 22 measured heats of solution by 0.13 eV on average and up to 0.5, 32 changes of volume by 0.6 Å³ and up to 3.8, with transition metals' the worst, and 18 bindings with a vacancy by 0.07 eV and up to 0.2, and all three heats at saturation were 0.3 to 0.7 eV too high; no compound was checked."}, "notes": ["One atom of Sn took the place of one of Al or Ti or O in a supercell of 96 atoms that repeats every 10.0 Å, and the atoms were relaxed in the fixed cell. Each of three unlike sites was calculated."], "values": {"replaces": "Al", "heat_of_solution_from_its_element_eV": -0.31, "chemical_potential_of_the_replaced_atom_for_that_heat_from_its_element_eV": -0.72, "heat_of_solution_at_saturation_eV": 0.15, "change_of_volume_Å3_per_solute_atom": 4.8}, "structure": {"cell": {"a": 2.892, "c": 14.132}, "sites": [["Ti", "4f", "1/3", "2/3", 0.5937], ["Al", "2c", "1/3", "2/3", 0.25], ["O", "2a", 0, 0, 0]], "relaxed_in": "r²SCAN", "starting_structure": "a calculated one, made by putting other elements into a structure from the Materials Project or the Crystallography Open Database and relaxing it with the learned potential PET-OMat"}, "ground_state": {"method": "r²SCAN", "program": "dft", "energy_above_hull_meV_per_atom": 64, "magnetic_order": "none"}, "notes_on_the_results": {"notes": ["Its heat of solution on Al is −0.31 eV, counted from grey Sn (space group Fd-3m), so dissolving it gives off heat. By these energies the host lies above a mixture of other phases, and so can't grow in equilibrium. The conditions that those would set stand in for its growth, and of them the one that favours the solute most is taken, with a chemical potential, counted from the element at 0 K, of −0.72 eV for Al, in equilibrium with solid TiO from the Materials Project, solid Ti₃Al₂O from Alexandria and solid Ti₂O from the Materials Project. The heat would be 1.93 eV on Ti and 6.38 eV on O, in the growth that favours each. So those differences needn't be site preferences. The Sn prefers the site of Al to that of Ti by 2.39 eV where the host is grown poorest in Al or O, and the site of Al to that of Ti by 2.09 eV where it is poorest in Ti. At saturation the heat on Al is 0.15 eV, with chemical potentials, counted from the elements at 0 K, of −0.31 eV for Sn and −0.57 eV for Al, in equilibrium with solid TiO from the Materials Project, solid Ti₃Al₂O from Alexandria, solid Al₂O₃ from the Materials Project and solid Ti₅AlSn₃ (structure by analogy). That heat depends on how stable solid Ti₃Al₂O and solid Ti₅AlSn₃ really are, for which only a predicted structure was used. The higher the heat at saturation, the less dissolves. The host lies 64 meV per atom above its competing phases of other formulas, and is taken as level with them for the chemical potentials, which is a convention: setting them by the host and some of those phases could move a heat by many times that much. r²SCAN puts grey tin about 0.1 eV too low beside the metal, which raises a heat that is counted from it.", "With the Sn on Al, relaxing moves the nearest atoms: 6 Ti by 0.03 Å outwards; 6 Al by 0.07 Å outwards. The Sn stays on the site, and as nearest neighbours has 6 Ti at 2.80 Å and 6 Al at 2.96 Å. By the cell's stress and the host's bulk modulus, each atom of Sn would swell the crystal by 4.8 Å³, or 38% of a mean atom's volume. This state has no moments, and no run started with one on the solute.", "On Ti the Sn would change the volume by +10.0 Å³, ends 0.76 Å off the site, and has 3 Al at 2.61 Å, 3 O at 2.86 Å and 6 Ti at 2.97 Å. On O it would change the volume by +27.6 Å³, and has 6 Ti at 2.44 Å.", "No site between the atoms was calculated. Each cell was relaxed again after the Sn had been pushed 0.3 Å off its place, so that no symmetry could hold it. That gained no more than 0.02 eV. A lower form may still have been missed. Zero-point motion and the entropy of vibrations are left out."]}, "run_times": {"this_property": ["Choice of a supercell: 2 s on 16 vCPUs (Intel Xeon).", "r²SCAN single point, 3 runs (8 atoms, 1,728 k-points): 15 to 36 s each on 4 vCPUs (Intel Xeon), summing to 87 s.", "r²SCAN single point, 6 runs (96 atoms): from 59 s (144 k-points) to 3.4 min (18 k-points, spin-polarised) on 16 vCPUs, summing to 9.3 min.", "r²SCAN relaxation in a fixed cell, 9 runs (96 atoms, 18 k-points): from 27 s (7 steps) to 2.1 min (4 steps) on 16 vCPUs, summing to 9.7 min.", "Together these used 5.2 vCPU-hours.", "Its runs, timed or not, include those on the perfect crystal, but not any shared ones behind its elements' energies and its competing phases."]}}